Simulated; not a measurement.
{"formula": "Lu4Zr3O12", "space_group": "P-1", "property": "electronic permittivity and Born charges", "method": {"name": "HSE06 perturbation theory, with the ions held, on the structure from r²SCAN", "program": "dft", "known_error": "In our tests of HSE06 on 19 crystals without moments, the electronic permittivity was typically 2% from the measured one, and at worst 35% too low."}, "notes": ["The indices and the reflectance, at normal incidence, hold well below the gap and above the vibrations, and the polarisability is by Clausius and Mossotti's relation. A single permittivity is a mean over directions, and the single index and the reflectance follow from the mean electronic permittivity. The principal indices are listed lowest first, and the birefringence is their spread.", "Tensors have x along a and y in the plane of a and b, and a Born tensor is that of the atom at its site's listed position, with a row for each direction of the field. An element's sites are numbered in the structure's order.", "The structure's stability wasn't tested in HSE06.", "The remaining notes are on the crystal's structure and ground state.", "The gap in r²SCAN is typically 20 to 30% too narrow, by our tests."], "structure": {"cell": {"a": 6.267, "b": 6.287, "c": 6.432, "alpha": 99.78, "beta": 98.94, "gamma": 99.42}, "sites": [["Lu", "2i", 0.307, 0.1355, 0.6108], ["Lu", "2i", 0.3892, 0.6984, 0.865], ["Zr", "1a", 0, 0, 0], ["Zr", "2i", 0.1498, 0.6048, 0.3257], ["O", "2i", 0.0335, 0.6767, 0.8922], ["O", "2i", 0.0814, 0.9207, 0.3111], ["O", "2i", 0.1736, 0.4278, 0.5738], ["O", "2i", 0.3162, 0.0706, 0.9404], ["O", "2i", 0.4153, 0.5804, 0.1783], ["O", "2i", 0.416, 0.8132, 0.5683]], "relaxed_in": "r²SCAN", "starting_structure": "a calculated one from the Materials Project"}, "values": {"electronic_permittivity": 4.01, "refractive_index": 2.0, "principal_refractive_indices": [1.978, 2.005, 2.026], "birefringence": 0.048, "reflectance_below_the_gap": 0.112, "electronic_polarisability_Å3_per_formula_unit": 28.9, "electronic_permittivity_tensor": [[4.02, 0.03, -0.06], [0.03, 4.06, -0.02], [-0.06, -0.02, 3.95]], "born_charges_e": [{"site": "Lu1", "mean": 3.7, "tensor": [[3.76, 0.04, -0.21], [-0.18, 3.89, 0.2], [-0.07, 0.17, 3.45]]}, {"site": "Lu2", "mean": 3.75, "tensor": [[3.71, -0.09, 0.27], [-0.1, 3.53, -0.07], [0.25, -0.09, 3.99]]}, {"site": "Zr1", "mean": 5.44, "tensor": [[5.56, -0.36, -0.45], [-0.42, 5.79, -0.74], [-0.9, -0.05, 4.99]]}, {"site": "Zr2", "mean": 5.02, "tensor": [[5.0, 0.51, -0.19], [0.74, 5.12, 0.2], [-0.1, -0.06, 4.94]]}, {"site": "O1", "mean": -2.61, "tensor": [[-2.23, -0.02, -0.11], [0.03, -3.27, -0.92], [-0.05, -1.06, -2.34]]}, {"site": "O2", "mean": -2.52, "tensor": [[-1.95, 0.36, -0.35], [0.36, -2.84, 0.34], [-0.27, 0.4, -2.78]]}, {"site": "O3", "mean": -2.5, "tensor": [[-2.46, 0.04, -0.01], [0.14, -2.71, 0.54], [0.12, 0.6, -2.34]]}, {"site": "O4", "mean": -2.54, "tensor": [[-3.17, -0.51, 0.1], [-0.48, -2.15, 0.09], [0.09, -0.01, -2.29]]}, {"site": "O5", "mean": -2.54, "tensor": [[-3.15, 0.1, 0.58], [0.03, -2.02, 0.09], [0.45, 0.04, -2.44]]}, {"site": "O6", "mean": -2.47, "tensor": [[-2.3, -0.24, 0.15], [-0.32, -2.44, -0.1], [0.03, 0.04, -2.68]]}]}, "ground_state": {"method": "r²SCAN", "program": "dft", "energy_above_hull_meV_per_atom": 0, "magnetic_order": "none"}, "run_times": {"this_property": ["HSE06 single point (19 atoms, 18 k-points): 20 s on 16 vCPUs (AMD EPYC).", "HSE06 DFPT permittivity and Born charges with their ground state (19 atoms, 18 k-points): 5.5 min on 16 vCPUs (AMD EPYC).", "Together these used 93 vCPU-minutes."]}}